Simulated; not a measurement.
{"formula": "Zr9Mo4Co", "space_group": "P6_3/mmc", "property": "Raman spectrum", "method": {"name": "harmonic modes at Γ, from force constants by perturbation theory in r²SCAN", "program": "The DFT code, with our own scripts for the modes and their symmetries", "known_error": "In our tests on 8 metals, half of 23 measured Raman lines were met within 2.1%, but three were 13 to 15% off."}, "notes": ["The lines' areas aren't calculated.", "The k-points can move a metal's low modes far: in our tests a denser mesh raised one by half in one metal, and made a large imaginary one real in another.", "The remaining notes are on the crystal's structure and ground state.", "r²SCAN puts the magnetic metals Cr, Fe and Co too low in energy beside many of their compounds, so one that has been made can seem unstable, most of all where that element is among its competing phases."], "caution": "Some of these results are doubtful; see the notes after them.", "structure": {"cell": {"a": 8.804, "c": 8.382}, "sites": [["Zr", "6h", 0.5425, 0.085, 0.25], ["Zr", "12k", 0.2012, 0.4024, 0.0589], ["Mo", "2a", 0, 0, 0], ["Mo", "6h", 0.8902, 0.7804, 0.25], ["Co", "2c", "1/3", "2/3", 0.25]], "relaxed_in": "r²SCAN", "starting_structure": "a calculated one from the Materials Project"}, "values": {"lines_allowed_by_symmetry": 17, "strongest_line_cm-1": null, "strongest_line_percent_of_area": null, "strongest_line_efficiency_1e-9_per_cm_per_sr": null, "total_efficiency_1e-9_per_cm_per_sr": null, "lines": [{"frequency_cm-1": 80, "symmetry": "E1g", "kinetic_energy_and_motion": "Zr 98%"}, {"frequency_cm-1": 94, "symmetry": "E2g", "kinetic_energy_and_motion": "Zr 41%, Mo 40%, Co 19%"}, {"frequency_cm-1": 104, "symmetry": "E1g", "kinetic_energy_and_motion": "Zr 77%, Mo 23%"}, {"frequency_cm-1": 106, "symmetry": "E2g", "kinetic_energy_and_motion": "Zr 91%"}, {"frequency_cm-1": 114, "symmetry": "E2g", "kinetic_energy_and_motion": "Zr 79%"}, {"frequency_cm-1": 125, "symmetry": "E2g", "kinetic_energy_and_motion": "Mo 57%, Zr 43%"}, {"frequency_cm-1": 137, "symmetry": "E1g", "kinetic_energy_and_motion": "Zr 81%, Mo 19%"}, {"frequency_cm-1": 145, "symmetry": "A1g", "kinetic_energy_and_motion": "Zr 99%"}, {"frequency_cm-1": 164, "symmetry": "E2g", "kinetic_energy_and_motion": "Co 47%, Zr 44%"}, {"frequency_cm-1": 174, "symmetry": "E1g", "kinetic_energy_and_motion": "Mo 54%, Zr 46%"}, {"frequency_cm-1": 181, "symmetry": "A1g", "kinetic_energy_and_motion": "Zr 100%"}, {"frequency_cm-1": 189, "symmetry": "E2g", "kinetic_energy_and_motion": "Zr 99%"}, {"frequency_cm-1": 196, "symmetry": "E2g", "kinetic_energy_and_motion": "Mo 80%, Zr 20%"}, {"frequency_cm-1": 196, "symmetry": "E1g", "kinetic_energy_and_motion": "Zr 98%"}, {"frequency_cm-1": 202, "symmetry": "E2g", "kinetic_energy_and_motion": "Zr 83%, Co 16%"}, {"frequency_cm-1": 208, "symmetry": "A1g", "kinetic_energy_and_motion": "Zr 99%"}, {"frequency_cm-1": 221, "symmetry": "A1g", "kinetic_energy_and_motion": "Mo 99%"}], "optical_modes_by_where_symmetry_allows_them": {"Raman": "4A1g + 5E1g + 8E2g", "infrared": "5A2u + 8E1u", "neither Raman nor infrared": "A1u + 3A2g + 5B1g + 3B1u + B2g + 5B2u + 6E2u"}}, "ground_state": {"method": "r²SCAN", "program": "dft", "energy_above_hull_meV_per_atom": 6, "magnetic_order": "none"}, "notes_on_the_results": {"notes": ["In r²SCAN the crystal has no gap, so any laser would be in resonance.", "A separate calculation of its harmonic spectrum, by frozen waves, found no imaginary mode at its own wavevectors."]}, "run_times": {"this_property": ["r²SCAN DFPT Γ-point phonons with their ground state (28 atoms, 6×6×6 k-mesh): 2.3 h on 32 vCPUs (Intel Xeon)."]}}